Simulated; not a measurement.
{"formula": "ScAu8Ga2", "space_group": "P-1", "property": "orbital make-up of the electronic states", "method": {"name": "r²SCAN, with Löwdin's projections of the states", "program": "our DFT code", "known_error": "In our tests on 61 crystals, our DFT code and VASP agreed within 0.05 eV on a centre and 1 point on a share nine times in ten, but another choice of orbitals often changes a share by 10 to 60% of itself, and typically moves a centre by 0.1 eV, or by 0.3 for an early metal's d and 0.7 for a metal's p."}, "notes": ["Our DFT code projects the states on free atoms' orbitals, made orthogonal by Löwdin's method, and our own script averages over energy, so counts and shares are approximate.", "A shell's centre is the mean energy of the middle 80% of its filled states, over all its element's atoms, and its marks are the means around their 10% and 90% points. Its count includes its share of the bonds, so a formally empty shell has one too.", "Energies are from the Fermi level, and states are counted down to −12 eV, or −17 for Sc 3d, Ga 4s and Ga 4p. A shell may have gaps between its marks, so its centre is a mean and needn't be a level. Weight in a distant band can pull a mark far out, and the centre too.", "Densities of states are of both spins, and are converged to about 5%, except beside narrow peaks and in dips. Those at the Fermi level are averaged over about 0.1 eV, so beside a steep edge they take in its tail.", "The rest of the states lies in shells that aren't named, such as most elements' outer s, or in no orbital, as between the atoms. Most metals' empty p shells aren't projected on, so their neighbours' counts and shares take in part of that weight.", "The d shell of Sc is wide enough to take in part of the neighbours' states, so its weight in the filled states and at the Fermi level can be too high.", "These states are calculated without spin–orbit coupling, which would split Au 5d."], "values": {"filled_shells": {"Sc 3d": {"electrons_per_atom": 1.9, "centre_eV": -2.94, "lower_mark_eV": -6.6, "upper_mark_eV": -0.3}, "Au 5d": {"electrons_per_atom": 9.7, "centre_eV": -4.92, "lower_mark_eV": -6.7, "upper_mark_eV": -3.1}, "Ga 4s": {"electrons_per_atom": 1.4, "centre_eV": -6.77, "lower_mark_eV": -10.1, "upper_mark_eV": -1.1}, "Ga 4p": {"electrons_per_atom": 2.4, "centre_eV": -4.53, "lower_mark_eV": -8.2, "upper_mark_eV": -0.8}}, "states_at_the_fermi_level_per_eV_per_atom": 0.29, "mean_states_per_eV_per_atom_in_ranges_from_the_fermi_level": {"−1.5 to 0 eV": 0.29, "−0.3 to 0 eV": 0.29, "0 to 0.3 eV": 0.28, "0 to 1.5 eV": 0.39}, "shares_at_the_fermi_level_percent": {"Sc 3d": 20, "Au 5d": 19, "Ga 4p": 17, "Ga 4s": 8, "the rest": 36}, "states_at_the_fermi_level_per_eV_per_atom_of_its_element": {"Sc 3d": 0.63, "Au 5d": 0.075, "Ga 4s": 0.12, "Ga 4p": 0.28}}, "structure": {"cell": {"a": 5.076, "b": 5.149, "c": 7.64, "alpha": 78.46, "beta": 83.46, "gamma": 78.9}, "sites": [["Sc", "1a", 0, 0, 0], ["Au", "2i", 0.0716, 0.4298, 0.1889], ["Au", "2i", 0.1545, 0.8552, 0.3688], ["Au", "2i", 0.3966, 0.8315, 0.7046], ["Au", "2i", 0.4616, 0.2742, 0.9191], ["Ga", "2i", 0.2903, 0.3592, 0.5793]], "relaxed_in": "r²SCAN", "starting_structure": "a calculated one from the Alexandria database"}, "ground_state": {"method": "r²SCAN", "program": "our DFT code", "energy_above_hull_meV_per_atom": 58, "magnetic_order": "none"}, "notes_on_the_results": {"notes": ["Within 1.5 eV of the Fermi level the density of states, per eV and atom and averaged over about 0.1 eV, is highest (0.61) at +1.40 eV. Within 1.5 eV of the Fermi level it is lowest (0.27) at −0.45 eV."]}, "run_times": {"this_property": ["Our DFT code, r²SCAN single point with density of states (11 atoms, 245 k-points, 1,521-point k-mesh for the density of states): 59 s on 16 vCPUs (AMD EPYC)."]}}